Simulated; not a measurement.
{"material": "amorphous Ti₅₁W₂₂Si₁₅Nb₁₂ oxide", "nominal_atomic_percent": {"Nb": 3.66, "O": 69.51, "Si": 4.57, "Ti": 15.55, "W": 6.71}, "how_its_cells_were_made": "The learned potential PET-MAD-S 1.6 cooled 6 melts of about 100 atoms (starting temperature 3100 to 3500 K) at 68 to 76 K/ps, with its pressure corrected to DFT's, to 45% of their starting temperature, and then to 300 K in a few ps. VASP, in r²SCAN+rVV10 without spin, then relaxed each glass's atoms and volume at 0 K. Springs kept the hot anions from pairing. So fast a quench leaves more disorder than a real glass has, and the composition may really crystallise or unmix.", "cell": "Number 5 of 6. One cell's values scatter about the glass's.", "atoms_in_the_cell": {"Nb": 4, "O": 71, "Si": 5, "Ti": 15, "W": 7}, "structure": {"method": "A learned potential's quench, last relaxed in r²SCAN+rVV10 by our DFT code.", "cubic_cell_side_angstrom": 11.007, "positions_angstrom": {"Nb": [[10.65, 9.06, 3.56], [4.18, 8.69, 6.53], [6.96, 3.33, 7.82], [9.27, 8.57, 8.52]], "O": [[6.91, 1.5, 3.19], [7.19, 3.16, 1.28], [4.63, 10.43, 7.09], [5.77, 7.88, 10.81], [1.5, 3.54, 6.61], [3.78, 9.49, 10.6], [9.22, 10.05, 7.11], [1.06, 8.09, 3.98], [3.8, 4.1, 7.85], [10.63, 4.51, 8.67], [2.12, 1.59, 2.39], [1.6, 5.85, 5.69], [8.88, 4.69, 3.16], [7.12, 7.4, 2.94], [6.04, 3.24, 9.82], [8.15, 7.33, 7.72], [4.63, 0.09, 3.2], [8.23, 3.97, 9.0], [3.21, 1.49, 6.38], [4.41, 8.52, 2.22], [3.75, 6.47, 3.75], [10.44, 1.77, 9.91], [7.73, 9.56, 9.32], [4.14, 1.12, 0.6], [1.61, 2.87, 9.13], [5.69, 1.04, 5.38], [9.65, 7.59, 10.08], [8.96, 1.03, 5.13], [9.52, 3.83, 0.24], [0.28, 10.85, 3.45], [0.56, 4.53, 3.03], [6.9, 10.01, 4.05], [5.47, 8.02, 8.27], [6.09, 0.49, 9.98], [4.79, 2.94, 2.42], [3.32, 8.86, 4.98], [0.8, 3.3, 0.89], [10.66, 5.97, 1.15], [1.29, 8.24, 10.37], [3.69, 6.37, 10.05], [1.9, 5.62, 8.07], [9.97, 2.22, 2.66], [2.34, 10.0, 2.11], [5.49, 1.95, 7.76], [10.52, 10.12, 9.61], [8.18, 1.66, 7.81], [1.4, 5.08, 10.53], [3.89, 4.2, 4.99], [5.31, 5.78, 1.72], [10.41, 8.74, 1.76], [9.17, 8.53, 4.6], [4.19, 6.53, 6.53], [6.4, 4.22, 3.68], [0.05, 8.26, 7.81], [6.26, 5.15, 7.67], [8.83, 0.27, 0.32], [7.5, 3.5, 6.03], [3.63, 3.33, 10.66], [5.97, 8.29, 5.84], [7.39, 6.35, 5.4], [7.54, 5.79, 0.22], [1.61, 10.83, 8.07], [9.82, 4.89, 5.83], [0.03, 1.49, 7.0], [1.98, 7.05, 1.74], [3.46, 1.22, 8.96], [7.95, 8.68, 0.82], [0.46, 0.29, 0.81], [3.01, 4.46, 2.1], [3.0, 8.44, 8.18], [6.05, 10.4, 1.16]], "Si": [[10.36, 0.33, 10.66], [4.73, 0.99, 6.65], [1.28, 0.23, 2.21], [6.42, 2.93, 2.66], [6.04, 0.37, 3.95]], "Ti": [[10.92, 7.6, 0.39], [4.2, 10.24, 1.66], [8.22, 4.78, 4.94], [4.56, 4.91, 3.17], [6.53, 6.79, 7.06], [6.56, 6.95, 1.25], [0.39, 4.9, 6.82], [2.93, 7.94, 3.16], [7.63, 4.09, 10.77], [3.21, 2.69, 1.42], [1.45, 5.36, 1.52], [2.88, 4.8, 9.37], [1.88, 1.56, 7.63], [1.25, 9.17, 8.78], [7.34, 8.29, 4.43]], "W": [[9.38, 0.81, 6.77], [10.13, 3.82, 2.15], [3.13, 5.05, 6.36], [4.31, 8.04, 9.73], [4.81, 1.76, 9.95], [7.42, 10.13, 0.03], [0.17, 3.52, 10.06]]}}, "density": {"method": "The volume that VASP's r²SCAN+rVV10 gave after the learned potential's quench.", "known_error": "It was 4% from the measured density (root mean square) in 45 oxide glasses and dense films.", "g_per_cm3": 4.55}, "thermal_conductivity": {"method": "Calculated by the harmonic theory of Allen and Feldman, in r²SCAN+rVV10 without spin, by our plane-wave PAW DFT code. That relaxed the cell's atoms again at its volume, to 0.003 eV/Å, and found its force constants by perturbation theory, at 500 eV and Γ. They were interpolated to 4×4×4 wavevectors, with the long-ranged forces of the Born charges. A mode's diffusivity sums its couplings to the others by the heat flux, and we gave that sum's delta function a Gaussian's standard deviation of 1.2 meV, which is four spacings of the lower half of the modes. The modes have Bose–Einstein statistics, and the structure is frozen at every temperature. Anharmonicity, the long free paths of sound waves, any electrons' heat and a film's interfaces are left out.", "known_error": "It usually reads low, and it failed its check on films. For about 55 bulk oxide glasses at room temperature, it gave a median 0.8 of the measured value, and 0.65 to 1.1 for eight in ten. About a quarter of those were measured as diffusivities, which we multiplied by our own heat capacities. For 19 oxide and nitride films the median was 0.8 too, but that range was 0.5 to 1.6, and it predicted the changes between one laboratory's films no better than assuming none. In–Zn and In–Ga–Zn oxides read 0.45 to 0.75, and no oxide of Hf or Zr could be checked. Other temperatures are nearly unchecked, and the cold values can be much lower still, as Si₃N₄'s was at 100 K.", "cautions": ["Some of these results are doubtful; see the notes after them."], "at_300_k_w_per_m_k": 0.788, "along_x_y_and_z_at_300_k_w_per_m_k": [0.866, 0.731, 0.768], "by_temperature_w_per_m_k": {"100 K": 0.389, "150 K": 0.539, "200 K": 0.648, "250 K": 0.728, "300 K": 0.788, "400 K": 0.869, "500 K": 0.917, "600 K": 0.947}, "notes_on_the_results": {"cautions": ["In this cell, some interpolated modes away from Γ are imaginary, and are left out."]}}, "dielectric_response": {"method": "Perturbation theory in r²SCAN+rVV10 by our DFT code, on a shifted 2×2×2 mesh, with the ions' part from the harmonic modes at Γ. One soft mode can dominate that part in a cell.", "known_error": "These weren't themselves checked against measurements. In 356 oxide cells both constants were a median 2% above those of a method in VASP, whose static constant erred by about 25% against measured oxides. That one was 1.6 to 1.8 times too high for five of nine films with much La or Zr, and only 0.4 to 0.6 of the four highest measured constants, those of Nb₂O₅, SrTa₂O₆, LaLuO₃ and a bismuth borate.", "electronic_dielectric_constant": 4.37, "static_dielectric_constant": 23.7, "mean_born_charges_e": {"Nb": 6.16, "O": -2.3, "Si": 4.09, "Ti": 5.25, "W": 5.68}}, "run_times": ["r²SCAN+rVV10 relaxation, perturbation theory with a field and Allen–Feldman sums in our DFT code (102 atoms): 696 s on 16 vCPUs (AMD EPYC)."]}